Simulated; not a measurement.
{"series": "Responses to fields and strains: AlN with 2 X on cation sites and 2 Zr on cation sites, in a cell of 48 formula units, stress-free", "what_changes": "the element X", "about": "These values are gathered from the members' own records, and the series may have further members that aren't given here. A pair of members is compared in the methods that have both. The methods disagree on it if two put it in opposite orders, each by more than any stated margin, and it's otherwise too close to tell if one is within that margin. Signs are counted likewise. A percentage is null where the mean size is within the margin. Agreement between methods doesn't show that they're right.", "quantities": [{"quantity": "the wurtzite phase's static permittivity along c", "methods_and_checks": ["DFT, for one domain at 0 K, from structures that the learned potential PET-MAD proposed. Each functional has its own relaxations. Against measurements, the static permittivity of stress-free cells in r²SCAN+rVV10 had errors of −35 to +15% (9 values) in AlN and its alloys."], "members": [{"member": "Mg", "r²SCAN+rVV10": 9.97, "r²SCAN": 9.99, "PBEsol": 10.67, "LDA": 10.41, "HSE06": 9.97}, {"member": "Ca", "r²SCAN+rVV10": 10.3, "r²SCAN": 10.32, "PBEsol": 11.02, "LDA": 10.75, "HSE06": 10.28}, {"member": "Zn", "r²SCAN+rVV10": 10.06, "r²SCAN": 10.08, "PBEsol": 10.76, "LDA": 10.48, "HSE06": 10.05}, {"member": "Be", "r²SCAN+rVV10": 10.07, "r²SCAN": 10.09, "PBEsol": 10.75, "LDA": 10.48, "HSE06": 10.06}, {"member": "Sr", "r²SCAN+rVV10": 11.06, "r²SCAN": 11.12, "PBEsol": 11.7, "LDA": 11.43, "HSE06": 11.01}], "agreement": {"margin": 0.05, "all methods": {"on_each_member's_sign": {"agree": 5, "disagree": 0}, "on_each_pair's_order": {"agree": 9, "disagree": 0, "too_close_to_tell": 1}}, "r²SCAN against r²SCAN+rVV10": {"on_each_member's_sign": {"agree": 5, "disagree": 0}, "on_each_pair's_order": {"agree": 9, "disagree": 0, "too_close_to_tell": 1}, "mean_difference": 0.028, "mean_absolute_difference_as_percent_of_the_mean_size": 0.3, "mean_absolute_difference_in_changes_between_members_as_percent_of_their_mean_size": 3.3}, "PBEsol against r²SCAN+rVV10": {"on_each_member's_sign": {"agree": 5, "disagree": 0}, "on_each_pair's_order": {"agree": 9, "disagree": 0, "too_close_to_tell": 1}, "mean_difference": 0.688, "mean_absolute_difference_as_percent_of_the_mean_size": 6.7, "mean_absolute_difference_in_changes_between_members_as_percent_of_their_mean_size": 7.4}, "LDA against r²SCAN+rVV10": {"on_each_member's_sign": {"agree": 5, "disagree": 0}, "on_each_pair's_order": {"agree": 9, "disagree": 0, "too_close_to_tell": 1}, "mean_difference": 0.418, "mean_absolute_difference_as_percent_of_the_mean_size": 4.1, "mean_absolute_difference_in_changes_between_members_as_percent_of_their_mean_size": 7.9}, "HSE06 against r²SCAN+rVV10": {"on_each_member's_sign": {"agree": 5, "disagree": 0}, "on_each_pair's_order": {"agree": 9, "disagree": 0, "too_close_to_tell": 1}, "mean_difference": -0.018, "mean_absolute_difference_as_percent_of_the_mean_size": 0.2, "mean_absolute_difference_in_changes_between_members_as_percent_of_their_mean_size": 4.5}}}, {"quantity": "the wurtzite phase's e33, in C/m²", "methods_and_checks": ["DFT, for one domain at 0 K, from structures that the learned potential PET-MAD proposed. Each functional has its own relaxations. Against measurements, the constants e of stress-free cells in r²SCAN+rVV10 had errors of −13 to +24% (14 values) in AlN and its alloys."], "members": [{"member": "Mg", "r²SCAN+rVV10": 1.72, "r²SCAN": 1.66, "PBEsol": 1.8, "LDA": 1.88, "HSE06": 1.75}, {"member": "Ca", "r²SCAN+rVV10": 1.73, "r²SCAN": 1.68, "PBEsol": 1.81, "LDA": 1.89, "HSE06": 1.75}, {"member": "Zn", "r²SCAN+rVV10": 1.65, "r²SCAN": 1.6, "PBEsol": 1.73, "LDA": 1.8, "HSE06": 1.68}, {"member": "Be", "r²SCAN+rVV10": 1.66, "r²SCAN": 1.61, "PBEsol": 1.75, "LDA": 1.82, "HSE06": 1.69}, {"member": "Sr", "r²SCAN+rVV10": 1.69, "r²SCAN": 1.65, "PBEsol": 1.77, "LDA": 1.84, "HSE06": 1.71}], "agreement": {"margin": 0.015, "all methods": {"on_each_member's_sign": {"agree": 5, "disagree": 0}, "on_each_pair's_order": {"agree": 7, "disagree": 0, "too_close_to_tell": 3}}, "r²SCAN against r²SCAN+rVV10": {"on_each_member's_sign": {"agree": 5, "disagree": 0}, "on_each_pair's_order": {"agree": 7, "disagree": 0, "too_close_to_tell": 3}, "mean_difference": -0.05, "mean_absolute_difference_as_percent_of_the_mean_size": 3.0, "mean_absolute_difference_in_changes_between_members_as_percent_of_their_mean_size": 18.2}, "PBEsol against r²SCAN+rVV10": {"on_each_member's_sign": {"agree": 5, "disagree": 0}, "on_each_pair's_order": {"agree": 8, "disagree": 0, "too_close_to_tell": 2}, "mean_difference": 0.082, "mean_absolute_difference_as_percent_of_the_mean_size": 4.9, "mean_absolute_difference_in_changes_between_members_as_percent_of_their_mean_size": 9.1}, "LDA against r²SCAN+rVV10": {"on_each_member's_sign": {"agree": 5, "disagree": 0}, "on_each_pair's_order": {"agree": 8, "disagree": 0, "too_close_to_tell": 2}, "mean_difference": 0.156, "mean_absolute_difference_as_percent_of_the_mean_size": 9.2, "mean_absolute_difference_in_changes_between_members_as_percent_of_their_mean_size": 13.6}, "HSE06 against r²SCAN+rVV10": {"on_each_member's_sign": {"agree": 5, "disagree": 0}, "on_each_pair's_order": {"agree": 8, "disagree": 0, "too_close_to_tell": 2}, "mean_difference": 0.026, "mean_absolute_difference_as_percent_of_the_mean_size": 1.5, "mean_absolute_difference_in_changes_between_members_as_percent_of_their_mean_size": 13.6}}}, {"quantity": "the wurtzite phase's d33 with its plane clamped, in pm/V", "methods_and_checks": ["DFT, for one domain at 0 K, from structures that the learned potential PET-MAD proposed. Each functional has its own relaxations. Against measurements, the constants d of stress-free cells in r²SCAN+rVV10 had errors of −22 to +28% (9 values) in AlN and its alloys."], "members": [{"member": "Mg", "r²SCAN+rVV10": 5.04, "r²SCAN": 4.89, "PBEsol": 5.77, "LDA": 5.76, "HSE06": 5.18}, {"member": "Ca", "r²SCAN+rVV10": 5.28, "r²SCAN": 5.13, "PBEsol": 6.05, "LDA": 6.04, "HSE06": 5.41}, {"member": "Zn", "r²SCAN+rVV10": 4.7, "r²SCAN": 4.56, "PBEsol": 5.36, "LDA": 5.34, "HSE06": 4.85}, {"member": "Be", "r²SCAN+rVV10": 4.71, "r²SCAN": 4.56, "PBEsol": 5.4, "LDA": 5.4, "HSE06": 4.85}, {"member": "Sr", "r²SCAN+rVV10": 5.12, "r²SCAN": 5.01, "PBEsol": 5.84, "LDA": 5.79, "HSE06": 5.25}], "agreement": {"margin": 0.05, "all methods": {"on_each_member's_sign": {"agree": 5, "disagree": 0}, "on_each_pair's_order": {"agree": 8, "disagree": 0, "too_close_to_tell": 2}}, "r²SCAN against r²SCAN+rVV10": {"on_each_member's_sign": {"agree": 5, "disagree": 0}, "on_each_pair's_order": {"agree": 9, "disagree": 0, "too_close_to_tell": 1}, "mean_difference": -0.14, "mean_absolute_difference_as_percent_of_the_mean_size": 2.8, "mean_absolute_difference_in_changes_between_members_as_percent_of_their_mean_size": 5.7}, "PBEsol against r²SCAN+rVV10": {"on_each_member's_sign": {"agree": 5, "disagree": 0}, "on_each_pair's_order": {"agree": 9, "disagree": 0, "too_close_to_tell": 1}, "mean_difference": 0.714, "mean_absolute_difference_as_percent_of_the_mean_size": 14.4, "mean_absolute_difference_in_changes_between_members_as_percent_of_their_mean_size": 16.6}, "LDA against r²SCAN+rVV10": {"on_each_member's_sign": {"agree": 5, "disagree": 0}, "on_each_pair's_order": {"agree": 8, "disagree": 0, "too_close_to_tell": 2}, "mean_difference": 0.696, "mean_absolute_difference_as_percent_of_the_mean_size": 14.0, "mean_absolute_difference_in_changes_between_members_as_percent_of_their_mean_size": 18.5}, "HSE06 against r²SCAN+rVV10": {"on_each_member's_sign": {"agree": 5, "disagree": 0}, "on_each_pair's_order": {"agree": 9, "disagree": 0, "too_close_to_tell": 1}, "mean_difference": 0.138, "mean_absolute_difference_as_percent_of_the_mean_size": 2.8, "mean_absolute_difference_in_changes_between_members_as_percent_of_their_mean_size": 3.2}}}, {"quantity": "the wurtzite phase's thickness coupling kt², in %", "methods_and_checks": ["DFT, for one domain at 0 K, from structures that the learned potential PET-MAD proposed. Each functional has its own relaxations. Against measurements, the coupling of stress-free cells in r²SCAN+rVV10 had errors of −4 to +94% (7 values) in AlN and its alloys."], "members": [{"member": "Mg", "r²SCAN+rVV10": 8.9, "r²SCAN": 8.4, "PBEsol": 9.9, "LDA": 10.5, "HSE06": 9.3}, {"member": "Ca", "r²SCAN+rVV10": 9.1, "r²SCAN": 8.6, "PBEsol": 10.1, "LDA": 10.7, "HSE06": 9.4}, {"member": "Zn", "r²SCAN+rVV10": 8.0, "r²SCAN": 7.5, "PBEsol": 8.9, "LDA": 9.4, "HSE06": 8.4}, {"member": "Be", "r²SCAN+rVV10": 8.1, "r²SCAN": 7.6, "PBEsol": 9.0, "LDA": 9.6, "HSE06": 8.4}, {"member": "Sr", "r²SCAN+rVV10": 8.1, "r²SCAN": 7.7, "PBEsol": 9.1, "LDA": 9.5, "HSE06": 8.4}], "agreement": {"margin": 0.15, "all methods": {"on_each_member's_sign": {"agree": 5, "disagree": 0}, "on_each_pair's_order": {"agree": 6, "disagree": 0, "too_close_to_tell": 4}}, "r²SCAN against r²SCAN+rVV10": {"on_each_member's_sign": {"agree": 5, "disagree": 0}, "on_each_pair's_order": {"agree": 7, "disagree": 0, "too_close_to_tell": 3}, "mean_difference": -0.48, "mean_absolute_difference_as_percent_of_the_mean_size": 5.7, "mean_absolute_difference_in_changes_between_members_as_percent_of_their_mean_size": 6.7}, "PBEsol against r²SCAN+rVV10": {"on_each_member's_sign": {"agree": 5, "disagree": 0}, "on_each_pair's_order": {"agree": 7, "disagree": 0, "too_close_to_tell": 3}, "mean_difference": 0.96, "mean_absolute_difference_as_percent_of_the_mean_size": 11.4, "mean_absolute_difference_in_changes_between_members_as_percent_of_their_mean_size": 10.0}, "LDA against r²SCAN+rVV10": {"on_each_member's_sign": {"agree": 5, "disagree": 0}, "on_each_pair's_order": {"agree": 7, "disagree": 0, "too_close_to_tell": 3}, "mean_difference": 1.5, "mean_absolute_difference_as_percent_of_the_mean_size": 17.8, "mean_absolute_difference_in_changes_between_members_as_percent_of_their_mean_size": 20.0}, "HSE06 against r²SCAN+rVV10": {"on_each_member's_sign": {"agree": 5, "disagree": 0}, "on_each_pair's_order": {"agree": 6, "disagree": 0, "too_close_to_tell": 4}, "mean_difference": 0.34, "mean_absolute_difference_as_percent_of_the_mean_size": 4.0, "mean_absolute_difference_in_changes_between_members_as_percent_of_their_mean_size": 10.0}}}, {"quantity": "the wurtzite phase's C33, in GPa", "methods_and_checks": ["DFT, for one domain at 0 K, from structures that the learned potential PET-MAD proposed. Each functional has its own relaxations. Against measurements, the stiffness of stress-free cells in r²SCAN+rVV10 had errors of −16 to +14% (19 values) in AlN and its alloys."], "members": [{"member": "Mg", "r²SCAN+rVV10": 341.0, "r²SCAN": 341.0, "PBEsol": 312.0, "LDA": 326.0, "HSE06": 337.0}, {"member": "Ca", "r²SCAN+rVV10": 327.0, "r²SCAN": 327.0, "PBEsol": 300.0, "LDA": 313.0, "HSE06": 324.0}, {"member": "Zn", "r²SCAN+rVV10": 351.0, "r²SCAN": 351.0, "PBEsol": 323.0, "LDA": 338.0, "HSE06": 347.0}, {"member": "Be", "r²SCAN+rVV10": 353.0, "r²SCAN": 352.0, "PBEsol": 324.0, "LDA": 338.0, "HSE06": 349.0}, {"member": "Sr", "r²SCAN+rVV10": 329.0, "r²SCAN": 329.0, "PBEsol": 303.0, "LDA": 317.0, "HSE06": 326.0}], "agreement": {"margin": 1.5, "all methods": {"on_each_member's_sign": {"agree": 5, "disagree": 0}, "on_each_pair's_order": {"agree": 9, "disagree": 0, "too_close_to_tell": 1}}, "r²SCAN against r²SCAN+rVV10": {"on_each_member's_sign": {"agree": 5, "disagree": 0}, "on_each_pair's_order": {"agree": 9, "disagree": 0, "too_close_to_tell": 1}, "mean_difference": -0.2, "mean_absolute_difference_as_percent_of_the_mean_size": 0.1, "mean_absolute_difference_in_changes_between_members_as_percent_of_their_mean_size": 2.7}, "PBEsol against r²SCAN+rVV10": {"on_each_member's_sign": {"agree": 5, "disagree": 0}, "on_each_pair's_order": {"agree": 9, "disagree": 0, "too_close_to_tell": 1}, "mean_difference": -27.8, "mean_absolute_difference_as_percent_of_the_mean_size": 8.2, "mean_absolute_difference_in_changes_between_members_as_percent_of_their_mean_size": 10.8}, "LDA against r²SCAN+rVV10": {"on_each_member's_sign": {"agree": 5, "disagree": 0}, "on_each_pair's_order": {"agree": 9, "disagree": 0, "too_close_to_tell": 1}, "mean_difference": -13.8, "mean_absolute_difference_as_percent_of_the_mean_size": 4.1, "mean_absolute_difference_in_changes_between_members_as_percent_of_their_mean_size": 10.8}, "HSE06 against r²SCAN+rVV10": {"on_each_member's_sign": {"agree": 5, "disagree": 0}, "on_each_pair's_order": {"agree": 10, "disagree": 0}, "mean_difference": -3.6, "mean_absolute_difference_as_percent_of_the_mean_size": 1.1, "mean_absolute_difference_in_changes_between_members_as_percent_of_their_mean_size": 4.1}}}]}